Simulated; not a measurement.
{"formula": "KMgF3", "space_group": "Pm-3m", "property": "point defect", "of": {"defect": "interstitial K"}, "method": {"name": "r²SCAN supercell at one k-point, searched from several starting structures in PBEsol, relaxed in VASP, given its energies by single points in our DFT code, corrected for its size, and set against HSE06's band edges", "program": "VASP 6.6.1 for the supercells' structures, with our DFT code for their energies, our DFT code for the band edges and the permittivity, and pydefect 0.10.1 for the correction", "known_error": "This sort of defect wasn't checked systematically, but donors' levels deeper than 0.1 eV were 0.4 eV from measured ones on average, and anion vacancies' 0.6 eV; formation energies were 0.5 eV off for Schottky and Frenkel pairs, nearly all in halides, and a like calculation of neutral oxygen vacancies was 0.8 eV off. All those tests but the oxygen vacancies' had VASP's energies for the supercells, and not our DFT code's. The cells weren't relaxed again in our DFT code, which would usually change the energies only slightly."}, "notes": ["Charges from +1 to −1 were calculated, in a supercell of 60 atoms whose images lie 9.8 Å apart. There, at one mean-value k-point, away from Γ, VASP relaxed seven defect structures with PBEsol, and then, with r²SCAN, the best at each charge that the defect held. A relaxation stops, often at its first step in the second functional, once it is predicted to gain under 4 meV more in the first or 8 meV in the second, and that gain is counted. One that runs out of steps may have up to 50 meV left. The size correction (after Kumagai and Oba) uses a static permittivity of 6.2.", "Only its likeliest places were calculated, so a lower one may have been missed. Only the nearest neighbours are listed, so longer bonds may be left out. HSE06 often makes so wide a gap too narrow, by a few tenths of an eV or, in the widest, by over 2 eV, so levels may lie further from one edge or both than is given, and one just inside the true gap may be missed. The edges' error also passes into the formation energies of charged states, and of those with a shallow or localised carrier.", "The remaining notes are on the crystal's structure and ground state.", "The gap of a halide in r²SCAN is typically 25 to 35% too narrow, by our tests."], "caution": "Some of these results are doubtful; see the notes after them.", "values": {"host_band_gap_eV": 9.61, "stable_charges": [1, 0], "further_charges_may_be_stable": true, "transition_levels": [{"charges": "+1/0", "above_valence_band_eV": null, "below_conduction_band_eV": null}], "formation_energy_with_fermi_level_at_valence_band_top_eV": {"+1": -2.89, "0": null}, "formation_energy_with_fermi_level_in_mid_gap_eV": 1.92, "growth_for_these_energies": {"favours_the_defect": "most", "chemical_potentials_from_elements_at_0_K_eV": {"K": 0.0}, "in_equilibrium_with": ["elemental K"]}, "opposite_growth": {"chemical_potentials_from_elements_at_0_K_eV": {"K": -5.29}, "in_equilibrium_with": ["F₂ gas at 1000 K and 1 bar", "solid MgF₂ from the Materials Project"], "adds_to_formation_energy_eV": 5.29}}, "structure": {"cell": {"a": 3.981}, "sites": [["K", "1a", 0, 0, 0], ["Mg", "1b", 0.5, 0.5, 0.5], ["F", "3c", 0, 0.5, 0.5]], "relaxed_in": "r²SCAN", "starting_structure": "a measured one from the Crystallography Open Database"}, "ground_state": {"method": "r²SCAN", "program": "our DFT code", "energy_above_hull_meV_per_atom": 0, "magnetic_order": "none"}, "notes_on_the_results": {"notes": ["Aligned by the mean electrostatic potential, HSE06's valence-band top lies 1.09 eV below r²SCAN's, and its conduction-band bottom 0.22 eV above r²SCAN's, whose gap is 8.30 eV with the supercell's settings. Unless it is said below, a deep level stays put while those edges move, so its depth changes by that edge's shift.", "The formation energies and levels are from single points in our DFT code with r²SCAN, at the same k-point, on the structures that VASP relaxed: the perfect cell's and the defect's at charges of +1, 0 and −1. The elements' energies are our DFT code's too, as the chemical potentials are. The structures, the spins, the orbitals that decide which states count, the trapped electron's binding and the band masses are VASP's. So are r²SCAN's own gap and band edges above.", "The level (+1/0) isn't settled: at a charge of 0, the search for a trapped electron found only one that has at most a quarter of its orbital on any one atom, and whose depth this method can't give. Such a carrier can still be a small polaron that one atom shares with its neighbours. By r²SCAN or r²SCAN+rVV10, with the self-interaction taken out, most that we examined had over two thirds of their orbital on seven atoms. It isn't known whether the defect can turn negative.", "At a charge of +1, it has 7 F at 2.36 to 2.88 Å and 1 K at 2.46 Å, and one K atom has moved 1.2 Å away from it.", "These further numbers aren't settled. A state at a charge of 0 isn't counted, since a carrier might trap itself more deeply. If it is counted, then by r²SCAN's own states, at +1, 0 and −1, (+1/0) lies 0.40 eV inside the conduction band. A carrier in a wide orbital is counted from its band edge there, and moves with it from r²SCAN to HSE06. The energy of an electron in a wide orbital depends on the cell. At its one k-point, the perfect crystal's lowest empty level lies 0.68 eV above the conduction-band bottom. At a charge of 0 the search for a trapped electron found one that is bound by 0.65 eV, but only 22% of it lies on its leading atom. The distortion that traps the electron costs 2.20 eV, so that its light would peak at 6.76 eV.", "These numbers aren't settled, and are only for information. With the Fermi level at the valence-band top, the formation energy came out at 6.54 eV or less at a charge of 0. A bound isn't a run's energy, but that of the next charge with a weakly bound carrier added.", "With the Fermi level at the valence-band top, the formation energy is 17.49 eV at a charge of −1. By these runs that charge is never stable, and in a larger cell the defect may not keep it.", "F₂ is taken as no richer than at 1000 K and 1 bar, and all else is at 0 K. With the Fermi level less than 2.89 eV above the valence-band top its energy is below zero, so it would form until it had pushed the Fermi level back."]}, "run_times": {"this_property": ["Our DFT code, r²SCAN single point (5 atoms, 128 k-points): 5 s on 4 vCPUs (AMD EPYC).", "Our DFT code, HSE06 single point with band energies (5 atoms, 5×5×5 k-mesh, bands at 1 k-point): 14 s on 16 vCPUs (AMD EPYC).", "Our DFT code, r²SCAN single point with band energies (5 atoms, 250 k-points, bands at 4 k-points): 5 s on 4 vCPUs (AMD EPYC).", "Our DFT code, r²SCAN DFPT Γ-point phonons, permittivity and Born charges with their ground state (5 atoms, 128 k-points, further k-points of its own for the field's response): 13 s on 4 vCPUs (AMD EPYC).", "pydefect, finite-size charge corrections, 11 runs: 2 to 4 s each on 4 vCPUs (AMD EPYC), summing to 29 s.", "Our DFT code, r²SCAN single point, 4 runs (1 k-point): from 11 s (61 atoms, charged cell) to 20 s (61 atoms, spin-polarised) on 4 vCPUs (Intel Xeon), summing to 53 s.", "Its runs, timed or not, include those on the perfect crystal, and any on an element, but not those behind its hull of competing phases."]}}